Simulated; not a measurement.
{"formula": "La4SbP3", "space_group": "Pmmm", "property": "orbital make-up of the electronic states", "method": {"name": "r²SCAN+rVV10, with Löwdin's projections of the states", "program": "our DFT code", "known_error": "In our tests on 61 crystals, our DFT code and VASP agreed within 0.05 eV on a centre and 1 point on a share nine times in ten, but another choice of orbitals often changes a share by 10 to 60% of itself, and typically moves a centre by 0.1 eV, or by 0.3 for an early metal's d and 0.7 for a metal's p."}, "notes": ["Our DFT code projects the states on free atoms' orbitals, made orthogonal by Löwdin's method, and our own script averages over energy, so counts and shares are approximate.", "A shell's centre is the mean energy of the middle 80% of its filled states, over all its element's atoms, and its marks are the means around their 10% and 90% points. Its count includes its share of the bonds, so a formally empty shell has one too.", "Energies are from the Fermi level, and states are counted down to −12 eV, or −17 for La 5d, Sb 5s, Sb 5p and P 3p. A shell may have gaps between its marks, so its centre is a mean and needn't be a level. Weight in a distant band can pull a mark far out, and the centre too.", "Densities of states are of both spins, and are converged to about 5%, except beside narrow peaks and in dips. Those at the Fermi level are averaged over about 0.1 eV, so beside a steep edge they take in its tail.", "The rest of the states lies in shells that aren't named, such as most elements' outer s, or in no orbital, as between the atoms. Most metals' empty p shells aren't projected on, so their neighbours' counts and shares take in part of that weight.", "The d shell of La is wide enough to take in part of the neighbours' states, so its weight in the filled states and at the Fermi level can be too high.", "The f shell of La is empty in the free atom, so its count is mixed in from other states, and its weight in the filled states and at the Fermi level depends much on the projection.", "These states are calculated without spin–orbit coupling, which would split Sb 5p."], "caution": "The crystal's structure or ground state is in some doubt; see the notes after the results.", "structure": {"cell": {"a": 4.346, "b": 6.196, "c": 8.754}, "sites": [["La", "1a", 0, 0, 0], ["La", "1c", 0, 0, 0.5], ["La", "2t", 0.5, 0.5, 0.2664], ["Sb", "1e", 0, 0.5, 0], ["P", "1g", 0, 0.5, 0.5], ["P", "2s", 0.5, 0, 0.2536]], "relaxed_in": "r²SCAN+rVV10", "starting_structure": "a calculated one from the Alexandria database"}, "values": {"filled_shells": {"La 5d": {"electrons_per_atom": 1.9, "centre_eV": null, "lower_mark_eV": null, "upper_mark_eV": -0.9}, "La 4f": {"electrons_per_atom": 0.2, "centre_eV": -1.18, "lower_mark_eV": -4.2, "upper_mark_eV": -0.4}, "Sb 5s": {"electrons_per_atom": 1.5, "centre_eV": -8.28, "lower_mark_eV": -9.5, "upper_mark_eV": -7.8}, "Sb 5p": {"electrons_per_atom": 3.8, "centre_eV": -1.5, "lower_mark_eV": -4.1, "upper_mark_eV": -0.6}, "P 3p": {"electrons_per_atom": 4.0, "centre_eV": -1.6, "lower_mark_eV": -3.0, "upper_mark_eV": -0.8}}, "states_at_the_fermi_level_per_eV_per_atom": 0.04, "mean_states_per_eV_per_atom_in_ranges_from_the_fermi_level": {"−1.5 to 0 eV": 0.98, "−0.3 to 0 eV": 0.098, "0 to 0.3 eV": 0.039, "0 to 1.5 eV": 0.22}, "shares_at_the_fermi_level_percent": {"La 5d": 34, "P 3p": 29, "Sb 5p": 24, "La 4f": 12, "the rest": 2}, "states_at_the_fermi_level_per_eV_per_atom_of_its_element": {"La 5d": 0.027, "La 4f": 0.009, "Sb 5s": 0.0, "Sb 5p": 0.075, "P 3p": 0.03}}, "ground_state": {"method": "r²SCAN+rVV10", "program": "our DFT code", "energy_above_hull_meV_per_atom": 46, "magnetic_order": "none"}, "notes_on_the_results": {"notes": ["Part of La 5d lies far down, among the s bands, which pull its lower mark down to −8.2 eV, and can pull its centre too, which comes out at −2.24 eV, so neither is given as a value.", "Within 1.5 eV of the Fermi level the density of states, per eV and atom and averaged over about 0.1 eV, is highest (2.37) at −1.40 eV. It stays above half of that from −1.88 to −1.02 eV, which reaches beyond those 1.5 eV. Within 1.5 eV of the Fermi level it is lowest (0.021) at +0.05 eV.", "The remaining notes are on the crystal's structure and ground state.", "The ground state's bands, in r²SCAN+rVV10, touch or overlap only slightly, and that functional can close a real gap."]}, "run_times": {"this_property": ["Our DFT code, r²SCAN+rVV10 single point with density of states (8 atoms, 192 k-points, 1,320-point k-mesh for the density of states): 19 s on 16 vCPUs (AMD EPYC)."]}}